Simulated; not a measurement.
{"property": "adsorption energy beyond DFT", "adsorbate": "HF", "adsorbate_name": "hydrogen fluoride", "adsorbate_formula": "HF", "surface": "Ru(0001), with a full layer of H in fcc hollows", "series": ["Adsorption of the hydrides of C, N, O and F on Ru(0001), with a full layer of H in fcc hollows, changing the element", "Adsorption of the hydrogen halides on Ru(0001), with a full layer of H in fcc hollows, changing the halogen", "Adsorption of fluorinating gases on Ru(0001), with a full layer of H in fcc hollows, changing the gas", "Adsorption of HF on Ru(0001), changing how the surface is ended"], "definition": "The energy of the slab with one adsorbate, less those of the relaxed clean slab and the free adsorbate, so that a negative one means binding. It has no zero-point, thermal or spin–orbit term.", "slab": "The slab was cut from the bulk crystal, with 4 atomic layers. The lowest 2 are held at the bulk's places. Its cell has 64 Ru and 16 H, and one adsorbate on one side, which is 0.99 per nm².", "structures": "A value beyond DFT is from single points on r²SCAN+rVV10's lattice and structures, and not at its own minimum. The structure with the adsorbate is the lowest found in which it stays whole, from poses that learned potentials proposed. No atom of it is within bonding distance of the surface, and it has no ordinary hydrogen bond.", "methods": {"RPA": "Exact exchange and the RPA's correlation on PBEsol's orbitals, with PAW, cutoffs of 570 eV for the orbitals and 200 eV for the response, and the DFT code's own corrections for that cutoff and for the mesh. It takes the whole slab, without spin, in a cell 22 Å high, with a shifted 2×2 mesh, and the free adsorbate in a box. The slab has Fermi–Dirac smearing of 0.1 eV.", "the functionals": "Plane-wave PAW DFT, with a dipole correction and Gaussian smearing of 0.2 eV, extrapolated to none. r²SCAN+rVV10 relaxed the slabs at a cutoff of 570 eV with a shifted 2×2 mesh, and their energies are single points with a shifted 3×3 mesh. rev-vdW-DF2 and vdW-DF2 each relaxed the lowest structure and its references again, with no search of its own (so a looser form may be lower in it) and with the slab scaled to its own lattice, at 510 eV (570 for vdW-DF2). The free adsorbate is in a box, at Γ with 0.01 eV of smearing. The DFT code's cutoffs are the middle of a smooth edge, and its single points have its search for lower electronic states. The slab's runs have no spin."}, "known_errors": {"beyond DFT": "This sort of face and adsorbate is unchecked against measurements. Against 16 measured energies of NH₃ and small organic molecules on Cu, Ag, Au and Pt, RPA erred by 0.12 eV (18%) on average, and missed our marks for changes between like cases; r²SCAN+rVV10 erred by 0.22 eV (31%) in the same cases. In tests of convergence alone, a finer mesh or a higher response cutoff moved the RPA by 0.01 eV (1%) on average.", "the functionals": "This sort of face wasn't checked against measurements. On others r²SCAN+rVV10 mostly bound small adsorbates too strongly, with mean errors of 23% for atoms, radicals and CO on bare metals, 31% for other molecules there and 41% on bare conducting compounds. Against the RPA on its own structures, on Cu, Ru, Mo and TiN, r²SCAN+rVV10 bound molecules more strongly by 0.42 eV on average (44%, in 38 cases), and atoms and radicals by 0.45 eV (12%, in 17). rev-vdW-DF2 did so by 21% and 13%. In 70 random cases, two searches that were at least as thorough as this one differed by over 0.05 eV in five (by up to 1.2 eV, or about 50%), and in a sixth only one of them found a minimum with the molecule whole. So a lower structure is missed in a few per cent or more. In 25 cases, 1.3 to 2 times the area moved the energy by 0.02 eV on average (1%), and 0.19 at most. On ten metallic faces two more held layers moved CO's and O's energies by 0.06 eV on average (2%), and by 0.13 at most."}, "adsorption_energy_eV": {"RPA": -0.06, "r²SCAN+rVV10": -0.17, "rev-vdW-DF2": -0.13, "vdW-DF2": -0.13}, "agreement": "All the methods agree on the sign.", "structure": {"about": "In Å, from the slab's nearest atom, with z along the outward normal.", "cell_ang": [[10.788, 0.0, 0.0], [-5.394, 9.343, 0.0], [0.0, 0.0, 24.0]], "adsorbate": ["F 1.36 -0.81 2.48", "H 1.26 -0.76 1.56"], "nearest_atoms_of_the_slab": ["H 0.00 0.00 0.00", "H 1.35 -2.34 0.00", "H 2.71 0.00 0.00", "Ru 0.00 -1.56 -1.03", "Ru 1.35 0.78 -1.03", "Ru 2.70 -1.56 -1.03", "H -1.34 -2.33 0.01", "H 1.35 2.33 0.01", "H 4.05 -2.33 0.01", "Ru -1.35 0.78 -1.04"]}, "run_times": ["the RPA on PBEsol's orbitals, in the DFT code, 2 runs (2 to 82 atoms): 12 to 181 s each on one H100.", "the RPA on PBEsol's orbitals, in the DFT code (80 atoms): 154 s on one H200."]}